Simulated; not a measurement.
{"formula": "BaSrAs2", "space_group": "P-62m", "property": "lattice thermal conductivity", "of": {"temperature_K": 300}, "method": {"name": "the phonons' Boltzmann equation with three-phonon, four-phonon and isotope scattering, and wave-like tunnelling between branches, on forces from r²SCAN+rVV10", "program": "The DFT code, phono3py 4.13 and FourPhonon 1.3, with our own scripts for the force constants", "known_error": "In our test of r²SCAN near 300 K on 44 crystals that are bonded in three dimensions, it lay typically 13% above single crystals' measured values and 50% above polycrystals', and one in ten was off by a factor of 2."}, "notes": ["Ba and Sr are ordered here on sites with like surroundings, over which a real sample may mix them at random. The conductivity is the ordered model's. Scattering by disorder is left out, so the disordered alloy's may be several times lower, above all where it mixes unlike masses.", "The conductivity is a mean over directions, for the perfect lattice as it is at 0 K, whether or not that survives to this temperature.", "The force constants were fitted to the forces in 90 randomly displaced supercells, with Born charges found by perturbation theory with r²SCAN.", "The strongest bonds set the cubic forces' share, which says little of a loosely held atom.", "The carriers' medians are weighted by the heat that each mode carries, and that of the free path needn't be the product of the other two. These medians follow whichever modes still carry the heat, so more scattering can raise them.", "Branches are counted from the lowest at each wavevector.", "The phonons' mesh has 891 wavevectors, and a listed mode's share of the heat is that of all its equivalent wavevectors together. The modes nearest Γ also stand for the longer waves that the mesh misses, so their shares, and those of the lowest frequencies, depend on the mesh.", "Tunnelling between branches is in the conductivity, and is left out of the shares of the heat and of the medians.", "An element's sites are numbered in the order in which the structure lists them.", "Wavevectors q are in the reciprocal axes of the conventional cell."], "caution": "The crystal's structure or ground state is in some doubt; see the notes after the results.", "values": {"conductivity_W_per_m_K": 1.8, "conductivity_by_axis_W_per_m_K": {"a": 1.9, "b": 1.9, "c": 1.6}, "isotopically_pure_conductivity_W_per_m_K": 1.8, "conductivity_in_100_nm_grains_W_per_m_K": 1.3, "conductivity_by_axis_within_one_100_nm_grain_W_per_m_K": {"a": 1.4, "b": 1.4, "c": 1.2}, "frequency_below_which_heat_is_carried_in_100_nm_grains_cm-1": {"50%": 52, "90%": 115}, "percent_of_heat_by_the_lowest_three_branches_in_100_nm_grains": 57, "lattice_thermal_diffusivity_mm2_per_s": 1.5, "isochoric_heat_capacity_MJ_per_m3_K": 1.21, "heat_carriers": {"median_free_path_nm": 23, "median_speed_km_per_s": 2.0, "median_lifetime_ps": 8.6, "percent_of_heat_capacity_that_carries_half_the_heat": 1.2}, "frequency_below_which_heat_is_carried_cm-1": {"50%": 39, "90%": 101}, "percent_of_heat_by_frequency_cm-1": {"0 to 20": 27, "20 to 40": 25, "40 to 60": 20, "60 to 80": 13, "80 to 100": 5, "100 to 120": 4, "120 to 140": 3, "over 140": 3}, "percent_of_heat_by_branch": {"1": 23, "2": 15, "3": 29, "4": 2, "5": 2, "6": 2, "7 to 36": 25}, "modes_that_carry_the_most_heat": [{"branch": 3, "at": "q = (1/9, 0, 0)", "equivalent_wavevectors": 6, "frequency_cm-1": 19, "speed_km_per_s": 3.8, "lifetime_ps": 66, "percent_of_heat": 7.1}, {"branch": 1, "at": "q = (1/9, 0, 0)", "equivalent_wavevectors": 6, "frequency_cm-1": 10, "speed_km_per_s": 2.0, "lifetime_ps": 180, "percent_of_heat": 5.5}, {"branch": 2, "at": "q = (1/9, 0, 1/11)", "equivalent_wavevectors": 12, "frequency_cm-1": 14, "speed_km_per_s": 2.0, "lifetime_ps": 77, "percent_of_heat": 4.1}, {"branch": 3, "at": "q = (0, 0, 1/11)", "equivalent_wavevectors": 2, "frequency_cm-1": 18, "speed_km_per_s": 3.6, "lifetime_ps": 110, "percent_of_heat": 3.9}, {"branch": 3, "at": "q = (1/9, 0, 1/11)", "equivalent_wavevectors": 12, "frequency_cm-1": 26, "speed_km_per_s": 3.7, "lifetime_ps": 13, "percent_of_heat": 2.3}, {"branch": 1, "at": "q = (1/9, 0, 1/11)", "equivalent_wavevectors": 12, "frequency_cm-1": 14, "speed_km_per_s": 2.0, "lifetime_ps": 39, "percent_of_heat": 2.0}, {"branch": 3, "at": "q = (1/9, 1/9, 0)", "equivalent_wavevectors": 6, "frequency_cm-1": 33, "speed_km_per_s": 3.8, "lifetime_ps": 21, "percent_of_heat": 1.7}, {"branch": 3, "at": "q = (2/9, 1/9, 0)", "equivalent_wavevectors": 12, "frequency_cm-1": 49, "speed_km_per_s": 3.5, "lifetime_ps": 14, "percent_of_heat": 1.6}], "heat_capacity_weighted_anharmonic_linewidth_percent_of_frequency": 2.3, "cubic_forces_at_classical_thermal_displacements_percent_of_harmonic": 22, "four_phonon_percent_of_heat_carrying_phonons_scattering": 7, "tunnelling_percent_of_conductivity": 8}, "structure": {"cell": {"a": 8.555, "c": 6.297}, "sites": [["Ba", "3f", 0.3098, 0, 0], ["Sr", "3g", 0.6481, 0, 0.5], ["As", "2e", 0, 0, 0.3056], ["As", "4h", "1/3", "2/3", 0.2092]], "relaxed_in": "r²SCAN+rVV10", "starting_structure": "a calculated one from the Open Quantum Materials Database"}, "ground_state": {"method": "r²SCAN+rVV10", "program": "dft", "energy_above_hull_meV_per_atom": 41, "magnetic_order": "none"}, "notes_on_the_results": {"notes": ["The conductivity would be 7% higher without four-phonon scattering, and unchanged in the relaxation-time approximation.", "Our own correction for the longest sound waves, which phono3py's mesh samples poorly, gives 11% of the conductivity.", "The grains' walls are taken to scatter every phonon. The conductivity in grains includes 0.15 W/(m K) of tunnelling, which was calculated again with the walls' scattering added to the modes' widths. The values by axis within one grain include tunnelling.", "Tunnelling isn't calculated again for the mean values without four-phonon scattering and with one isotope of each element, but is held at 0.15 W/(m K).", "By the fitted force constants, the lowest optical mode at Γ is 63 cm⁻¹, with 51% of its kinetic energy on Ba and 48% on As (38% on As1); and the lowest mode of the waves that double the cell, at M, is 45 cm⁻¹, moving the atoms mostly along c, with 43% of its kinetic energy on Ba, 39% on As (23% on As1 and 16% on As2) and 18% on Sr. A mode can be low because its atoms are heavy, so these shares needn't show which atom is held most loosely.", "A separate calculation of its harmonic spectrum, by frozen waves, found no imaginary mode at its own wavevectors.", "The remaining notes are on the crystal's structure and ground state.", "Another structure of this formula, one from OQMD in space group P-62m too but with its atoms arranged differently, lies 38 meV per atom below the crystal.", "In r²SCAN+rVV10, a gap as narrow as this crystal's is often half the real one, or less."]}, "run_times": {"this_property": ["Drawing of randomly displaced supercells: 1 s on 4 vCPUs (AMD EPYC).", "r²SCAN+rVV10 single point, 94 runs: from 14 s (36 atoms, 18 k-points) to 96 s (60 atoms, 32 k-points) on 16 vCPUs (AMD EPYC), summing to 60 min.", "r²SCAN DFPT permittivity and Born charges with their ground state (12 atoms, 150 k-points, further k-points of its own for the field's response): 77 s on 16 vCPUs (AMD EPYC).", "phono3py and FourPhonon, phonon Boltzmann transport with three-phonon scattering and randomly sampled four-phonon processes, after a fit of force constants to given forces (12 atoms, 891 three-phonon q-points): 4.5 min on 16 vCPUs (AMD EPYC).", "Together these used 18 vCPU-hours."]}}